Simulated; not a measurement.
{"formula": "La2MgIr2", "space_group": "P4/mbm", "property": "plasma frequency and Fermi velocity", "method": {"name": "r²SCAN", "program": "The DFT code and BoltzTraP2 26.3.1", "known_error": "In our tests on 28 metals, its plasma frequencies missed the measured ones by 13% in the median and were mostly too high, most of all in the magnets Fe and FeSn, at 1.7 and 2.6 times the measured."}, "notes": ["BoltzTraP2 interpolated the bands from 1485 irreducible k-points. The sums over the Fermi surface are at 300 K, without spin–orbit coupling. The plasma frequency is Drude's, unscreened. All electrons are taken to have one mean free path λ, which isn't calculated. Correlations that make electrons heavier are left out."], "caution": "The crystal's structure or ground state is in some doubt; see the notes after the results.", "structure": {"cell": {"a": 7.762, "c": 3.918}, "sites": [["La", "4g", 0.1603, 0.6603, 0], ["Mg", "2b", 0, 0, 0.5], ["Ir", "4h", 0.3525, 0.8525, 0.5]], "relaxed_in": "r²SCAN", "starting_structure": "a calculated one from the Open Quantum Materials Database"}, "values": {"plasma_frequency_eV": 2.1, "rms_fermi_velocity_1e5_m_per_s": 5.2, "resistivity_times_mean_free_path_1e-16_ohm_m2": 60.6, "lowest_plasma_frequency_eV": 1.43, "highest_plasma_frequency_eV": 2.37, "resistivity_times_mean_free_path_along_best_axis_1e-16_ohm_m2": 49.7, "resistivity_times_mean_free_path_along_worst_axis_1e-16_ohm_m2": 107}, "ground_state": {"method": "r²SCAN", "program": "dft", "energy_above_hull_meV_per_atom": 98, "magnetic_order": "none"}, "notes_on_the_results": {"notes": ["The plasma frequency is 2.37 eV in the ab plane and 1.43 along c, with a root mean square of 2.10. On their own k-mesh, these sums have 0.15 states per eV and atom at the Fermi level.", "The resistivity times λ is 49.7 × 10⁻¹⁶ Ω m² in the ab plane and 107 along c, with a harmonic mean of 60.6.", "The remaining notes are on the crystal's structure and ground state.", "Another structure of this formula, one from Alexandria in space group C2/c, lies 69 meV per atom below the crystal.", "Spin–orbit coupling takes the ground state's density of states at the Fermi level from 0.16 to 0.22 per eV per atom."]}, "run_times": {"this_property": ["r²SCAN single point with band energies (10 atoms, 180 k-points, bands at 42 k-points): 36 s on 4 vCPUs (Intel Xeon).", "r²SCAN single point with band energies, 9 runs (10 atoms, 180 k-points): from 13 s (bands at 236 k-points) to 43 s (bands at 743 k-points) on 16 vCPUs, summing to 3.9 min.", "BoltzTraP2, band interpolation and Boltzmann transport, 5 runs (10 atoms, 6 bands): from 4 s (42 irreducible k-points) to 20 s (1,485 irreducible k-points) on 4 vCPUs (AMD EPYC), summing to 36 s.", "Together these used 67 vCPU-minutes."]}}